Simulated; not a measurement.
{"formula": "Cu2ZnSiTe2Se2", "space_group": "Fmm2", "property": "effective masses", "method": {"name": "r²SCAN without spin–orbit coupling or phonons, as the bare bands' conductivity masses, averaged over each edge's carriers at 300 K", "program": "The DFT code and BoltzTraP2 26.3.1"}, "notes": ["A carrier's mass is the harmonic mean over directions.", "The distance to the next band is the least at one k-point, among the states within 0.1 eV of the edge.", "Spin–orbit coupling on its heavy atoms can change the masses markedly.", "Coordinates of k are in the reciprocal axes of the conventional cell.", "The remaining notes are on the crystal's structure and ground state.", "The ground state's two gaps alone don't show whether spin–orbit coupling has inverted the bands.", "r²SCAN puts Cu's and Ag's filled d levels too high, so such a compound's gap is typically 0.6 to 1.1 eV too narrow, and can close."], "caution": "Some of these results are doubtful; see the notes after them.", "values": {"electron_mass_mₑ": 0.25, "electron_masses_by_direction_mₑ": {"along a": 0.19, "along b": 0.28, "along c": 0.35}, "electron_density_of_states_mass_mₑ": 0.25, "effective_density_of_conduction_states_at_300_K_per_cm3": 3.2e+18, "conduction_bottom_at": "zone-boundary point k = (1, 0, 0)", "distance_to_the_next_conduction_band_eV": 1.51, "hole_mass_mₑ": 0.41, "hole_masses_by_direction_mₑ": {"along a": 0.18, "along c": 0.72, "along b": 5.6}, "hole_density_of_states_mass_mₑ": 0.86, "effective_density_of_valence_states_at_300_K_per_cm3": 2e+19, "valence_top_at": "Γ", "distance_to_the_next_valence_band_eV": 0.14}, "structure": {"cell": {"a": 8.094, "b": 8.215, "c": 11.456}, "sites": [["Cu", "8b", 0.25, 0.25, 0], ["Zn", "4a", 0, 0, 0.2297], ["Si", "4a", 0, 0, 0.7298], ["Te", "8c", 0, 0.2421, 0.8653], ["Se", "8d", 0.2351, 0, 0.6103]], "relaxed_in": "r²SCAN", "starting_structure": "a calculated one from the Open Quantum Materials Database"}, "ground_state": {"method": "r²SCAN", "program": "dft", "energy_above_hull_meV_per_atom": 48, "magnetic_order": "none"}, "notes_on_the_results": {"notes": ["The gap of these bands, 0.35 eV, is well under HSE06's with spin–orbit coupling, 0.83, so a light band's mass is probably too light."], "on_the_method": {"known_error": "These bands' gap is far from HSE06's, which our tests don't cover, and a light band's mass can then be off by a factor of two or more."}}, "run_times": {"this_property": ["r²SCAN single point with band energies (8 atoms, 128 k-points, bands at 48 k-points): 19 s on 4 vCPUs (AMD EPYC).", "r²SCAN single point with band energies, 5 runs (8 atoms, 128 k-points): from 16 s (bands at 260 k-points) to 22 s (bands at 252 k-points) on 16 vCPUs (AMD EPYC), summing to 95 s.", "BoltzTraP2, band interpolation and Boltzmann transport (8 atoms, 4 bands, 721 irreducible k-points): 18 s on 4 vCPUs (Intel Xeon).", "Together these used 28 vCPU-minutes."]}}